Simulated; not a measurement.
{"formula": "CaAu3Sn3", "space_group": "P2_1/m", "property": "plasma frequency and Fermi velocity", "method": {"name": "r²SCAN", "program": "The DFT code and BoltzTraP2 26.3.1", "known_error": "In our tests on 28 metals, its plasma frequencies missed the measured ones by 13% in the median and were mostly too high, most of all in the magnets Fe and FeSn, at 1.7 and 2.6 times the measured."}, "notes": ["BoltzTraP2 interpolated the bands from 10110 irreducible k-points. The sums over the Fermi surface are at 300 K, without spin–orbit coupling. The plasma frequency is Drude's, unscreened. All electrons are taken to have one mean free path λ, which isn't calculated. Correlations that make electrons heavier are left out."], "structure": {"cell": {"a": 8.637, "b": 4.687, "c": 9.241, "beta": 117.31}, "sites": [["Ca", "2e", 0.1692, 0.25, 0.3191], ["Au", "2e", 0.0108, 0.25, 0.6023], ["Au", "2e", 0.5826, 0.25, 0.4736], ["Au", "2e", 0.8903, 0.25, 0.9279], ["Sn", "2e", 0.2272, 0.25, 0.9483], ["Sn", "2e", 0.5291, 0.25, 0.751], ["Sn", "2e", 0.7474, 0.25, 0.2791]], "relaxed_in": "r²SCAN", "starting_structure": "a calculated one from the Alexandria database"}, "values": {"plasma_frequency_eV": 3.58, "rms_fermi_velocity_1e5_m_per_s": 5.6, "resistivity_times_mean_free_path_1e-16_ohm_m2": 23.1, "lowest_plasma_frequency_eV": 2.9, "highest_plasma_frequency_eV": 4.03, "resistivity_times_mean_free_path_along_best_axis_1e-16_ohm_m2": 18.8, "resistivity_times_mean_free_path_along_worst_axis_1e-16_ohm_m2": 33.7}, "ground_state": {"method": "r²SCAN", "program": "dft", "energy_above_hull_meV_per_atom": 75, "magnetic_order": "none"}, "notes_on_the_results": {"notes": ["The plasma frequency is 4.03 eV at 7° from [10−1], 3.73 along b and 2.90 at 12° from [101], with a root mean square of 3.58. On their own k-mesh, these sums have 0.37 states per eV and atom at the Fermi level.", "The resistivity times λ is 18.8 × 10⁻¹⁶ Ω m² at 7° from [10−1], 21.4 along b and 33.7 at 11° from [101], with a harmonic mean of 23.1."]}, "run_times": {"this_property": ["r²SCAN single point with band energies, 25 runs (14 atoms, 144 k-points): from 26 s (bands at 64 k-points) to 1.8 min (bands at 919 k-points) on 16 vCPUs, summing to 33 min.", "BoltzTraP2, band interpolation and Boltzmann transport, 4 runs (14 atoms, 7 bands): from 2 s (64 irreducible k-points) to 7 s (1,276 irreducible k-points) on 4 vCPUs (AMD EPYC), summing to 16 s.", "BoltzTraP2, band interpolation and Boltzmann transport, 2 runs (14 atoms, 7 bands): 27 s (3,591 irreducible k-points) and 4.8 min (10,110 irreducible k-points) on 32 vCPUs (AMD EPYC).", "Together these used 12 vCPU-hours."]}}